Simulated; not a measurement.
{"formula": "RbCrReO6", "space_group": "C2", "property": "effective masses", "method": {"name": "r²SCAN+U without spin–orbit coupling or phonons, as the bare bands' conductivity masses, averaged over each edge's carriers at 300 K", "program": "The DFT code and BoltzTraP2 26.3.1"}, "notes": ["A carrier's mass is the harmonic mean over directions.", "The distance to the next band is the least at one k-point, among the states within 0.1 eV of the edge.", "A density-of-states mass is that of one band with both spins which would hold as many carriers.", "Spin–orbit coupling on its heavy atoms can change the masses markedly.", "The moments are held in their order, which a real crystal may have lost at 300 K. Another order, even of nearly the same energy, can halve or double a heavy mass.", "Values are capped at 50 mₑ. A heavier mass is only rough, and the interpolation's noise can make it far too light.", "These masses can depend strongly on the U, and with the same U two codes differed by a quarter in one of our tests. Real carriers in such a crystal may hop as small polarons, which are left out.", "Coordinates of k are in the reciprocal axes of the conventional cell.", "The remaining notes are on the crystal's structure and ground state.", "In our tests on oxides, the gap in r²SCAN with a U missed measured ones by 0.5 eV on average, and was about as often too wide as too narrow.", "r²SCAN+U can choose the wrong magnetic order, or give one to a crystal that really has none."], "caution": "Some of these results are doubtful; see the notes after them.", "structure": {"cell": {"a": 4.983, "b": 9.115, "c": 6.188, "beta": 92.09}, "sites": [["Rb", "2a", 0, 0, 0], ["Cr", "2b", 0, 0.3481, 0.5], ["Re", "2b", 0, 0.6687, 0.5], ["O", "4c", 0.12, 0.5069, 0.3394], ["O", "4c", 0.2092, 0.7939, 0.3237], ["O", "4c", 0.2165, 0.2111, 0.3167]], "relaxed_in": "r²SCAN+U (U = 1 eV on Cr)", "starting_structure": "a calculated one from the Alexandria database"}, "values": {"electron_mass_mₑ": 5.9, "electron_masses_by_direction_mₑ": {"normal to the bc plane": 3.6, "along b": 4.5, "along c": "over 50"}, "electron_density_of_states_mass_mₑ": 7.5, "effective_density_of_conduction_states_at_300_K_per_cm3": 5.2e+20, "conduction_bottom_at": "zone-boundary point k = (0.5, 0.5, −0.5)", "distance_to_the_next_conduction_band_of_its_spin_eV": 0.67, "distance_to_the_conduction_bottom_of_the_other_spin_eV": 0.71, "hole_mass_mₑ": 5.1, "hole_masses_by_direction_mₑ": {"along a": 3.2, "along b": 3.8, "normal to the ab plane": "over 50"}, "hole_density_of_states_mass_mₑ": 10, "effective_density_of_valence_states_at_300_K_per_cm3": 8.1e+20, "valence_top_at": "near k = (0.32, 0, −0.17)", "distance_to_the_next_valence_band_of_its_spin_eV": 0.28, "distance_to_the_valence_top_of_the_other_spin_eV": 0.99}, "ground_state": {"method": "r²SCAN+U", "program": "dft", "energy_above_hull_meV_per_atom": 180, "magnetic_order": "ferromagnetic", "kind_of_order_is_decided_in_this_method": false}, "notes_on_the_results": {"notes": ["Electrons, whose edge lies at the zone-boundary point k = (0.5, 0.5, −0.5): 3.63 mₑ normal to the bc plane, 4.51 along b and 87 along c, with a harmonic mean of 5.90. Their density-of-states mass, that of one band with both spins which would hold as many carriers as all their valleys do, is 7.53 mₑ. At the edge's own wavevector, the next band of its spin lies 0.83 eV higher. Among the states within 0.1 eV of the edge, that vertical distance falls to about 0.67 eV. The other spin's edge lies about 0.71 eV higher.", "Holes, whose edge lies at a point near k = (0.32, 0, −0.17): 3.24 mₑ along a, 3.82 along b and 66 normal to the ab plane, with a harmonic mean of 5.12. Their density-of-states mass, that of one band with both spins which would hold as many carriers as all their valleys do, is 10.1 mₑ. At the edge's own wavevector, the next band of its spin lies 0.46 eV lower. Among the states within 0.1 eV of the edge, that vertical distance falls to about 0.28 eV. The other spin's edge lies about 0.99 eV lower.", "HSE06 puts the valence top at zone-boundary point k = (0.5, 0.5, −0.5), so the holes' masses may differ from these.", "The gap of these bands, 1.18 eV, is well under HSE06's, 2.60, but HSE06 can overstate the gaps of such compounds, so either may be the nearer.", "The remaining notes are on the crystal's structure and ground state.", "The magnetic order is undecided, since the lowest states are too close to rank with confidence."], "on_the_method": {"known_error": "We have no test on magnets or on bands as narrow as its electrons' and holes', whose masses depend strongly on the functional and the U, and whose real carriers often hop as small polarons."}}, "run_times": {"this_property": ["r²SCAN+U single point with band energies, 6 runs (9 atoms, 320 k-points, spin-polarised): from 8 s (bands at 1 k-point) to 22 s (bands at 320 k-points) on 16 vCPUs (AMD EPYC), summing to 95 s.", "BoltzTraP2, band interpolation and Boltzmann transport (9 atoms, 3 bands, 629 irreducible k-points): 10 s on 4 vCPUs (AMD EPYC).", "Together these used 26 vCPU-minutes."]}}